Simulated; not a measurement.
{"formula": "P2S3", "space_group": "Pmn2_1", "property": "effective masses", "method": {"name": "r²SCAN+rVV10 without spin–orbit coupling or phonons, as the bare bands' conductivity masses, averaged over each edge's carriers at 300 K", "program": "The DFT code and BoltzTraP2 26.3.1", "known_error": "In our tests against HSE06 with spin–orbit coupling, r²SCAN's mean masses were 8% off for the electrons of 12 semiconductors and 13% off for the holes of nine, which were mostly too light."}, "notes": ["The layers lie in the ac plane.", "A carrier's mass is the harmonic mean over directions.", "The distance to the next band is the least at one k-point, among the states within 0.1 eV of the edge.", "Coordinates of k are in the reciprocal axes of the conventional cell.", "The remaining notes are on the crystal's structure and ground state.", "The gap in r²SCAN+rVV10 is typically 20 to 30% too narrow, by our tests."], "structure": {"cell": {"a": 10.699, "b": 5.223, "c": 4.431}, "sites": [["P", "4b", 0.1432, 0.111, 0], ["S", "2a", 0, 0.9267, 0.2609], ["S", "4b", 0.2206, 0.7659, 0.8168]], "relaxed_in": "r²SCAN+rVV10", "starting_structure": "a calculated one from the Alexandria database"}, "values": {"electron_mass_mₑ": 1.4, "electron_masses_by_direction_mₑ": {"along c": 0.95, "along a": 1.7, "along b": 2.3}, "electron_mass_within_layers_mₑ": 1.2, "electron_density_of_states_mass_mₑ": 2.4, "effective_density_of_conduction_states_at_300_K_per_cm3": 9.2e+19, "conduction_bottom_at": "near k = (0, 0.2, 0)", "distance_to_the_next_conduction_band_eV": 0.19, "hole_mass_mₑ": 2.3, "hole_masses_by_direction_mₑ": {"along b": 1.6, "along c": 2.4, "along a": 4.1}, "hole_mass_within_layers_mₑ": 3.0, "hole_density_of_states_mass_mₑ": 5.7, "effective_density_of_valence_states_at_300_K_per_cm3": 3.4e+20, "valence_top_at": "near k = (0.5, 0.38, 0.07)", "distance_to_the_next_valence_band_eV": 0.0}, "ground_state": {"method": "r²SCAN+rVV10", "program": "dft", "energy_above_hull_meV_per_atom": 43, "magnetic_order": "none"}, "notes_on_the_results": {"notes": ["The remaining notes are on the crystal's structure and ground state.", "Another structure of this formula, one from the Materials Project in space group P2_1/c, made of separate P₄S₆ molecules, lies 33 meV per atom below the crystal."]}, "run_times": {"this_property": ["r²SCAN+rVV10 single point with band energies, 2 runs (10 atoms, 48 k-points): 9 s (bands at 2 k-points) and 14 s (bands at 48 k-points) on 4 vCPUs (AMD EPYC).", "r²SCAN+rVV10 single point with band energies, 5 runs (10 atoms, 48 k-points): from 8 s (bands at 97 k-points) to 18 s (bands at 272 k-points) on 16 vCPUs, summing to 59 s.", "BoltzTraP2, band interpolation and Boltzmann transport (10 atoms, 6 bands, 634 irreducible k-points): 16 s on 4 vCPUs (AMD EPYC).", "Together these used 18 vCPU-minutes."]}}